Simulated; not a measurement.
{"material": "Cu(001) on GeO₂(100) (rutile structure)", "family": "metal films on oxides and halides", "design": {"metal": "Cu(001)", "substrate": "r-GeO2(100)"}, "interface": "Cu(001) on GeO₂(100) (rutile structure)", "metal_structure": "fcc", "model": "A clean film on a clean face, at 0 K. It is strained to a common cell with at least six of its atoms to a layer, and never to a smaller one or a multiple of that, even where the two lattices match, so it usually meets the face at many different sites. The work of adhesion is the work to part them, or twice the metal's surface energy if that is less. The contact angle follows from it by the Young–Dupré equation.", "method": "r²SCAN+rVV10 with PAW at 450 eV, in the DFT code. The learned potential PET-MAD searched for the face's reconstruction and the film's placing, and DFT relaxed the lowest that it found, with the ceramic's lower half held and the film's outer layers rigid. There is no dipole correction. Each material's crystal and surface energy, and an insulator's band edges, were calculated once beforehand, and aren't among this design's timed runs.", "check_against_measurements": {"summary": "The work of adhesion was compared with published wetting, mostly read at second hand (Harding 1970, Ogino 1973, Li 1992, Gladkikh 2015, and others). Nearly all is of liquid drops, whose works were divided by 0.78, the median ratio of the liquids' measured tensions to the calculated surface energies. On 46 pairs, changes were 0.73 J/m² off, against 0.84 for predicting none, but changes of substrate alone were no better than predicting none, and Fe, Co and Ni on silica came out about 1 J/m² too low. So the least change is supported only for a change of metal. A single contact angle, fitted to all pairs, does better, at 0.60. Pairs that reacted in the laboratory were left out, though some are allowed here, such as Ti on MgO. The angle was not scored, and the height and the barrier are unchecked. Three pairs that were found later, on Y₂O₃ and BaTiO₃, were missed by 0.4 to 0.6 J/m², and leave those figures nearly as they are. Only 16 of the listed crystals were compared, so the rest are unchecked, as are films of Sb, Bi and compounds.", "properties": {"work of adhesion": {"bar": "missed, with an error in a change of 0.73 J/m² where at most 0.45 was allowed, and 73% of signs right where 80% were needed", "least_change_taken_as_resolved": "0.8 J/m²"}}, "failed": {"a work of adhesion's change between two substrates": "an error in a change of 0.68 J/m², against a bar of 0.45 and 0.60 for predicting no change"}}, "warnings": ["A barrier below about 1 eV may be no barrier at all, since r²SCAN's Fermi level stops near its own conduction edge, which lies up to 0.8 eV below HSE06's."], "work_of_adhesion_J_per_m2": 1.04, "work_to_part_J_per_m2": 1.04, "work_to_part_before_sides_relax_J_per_m2": 2.56, "work_to_part_by_PET_MAD_J_per_m2": 0.52, "given_back_as_sides_relax_J_per_m2": {"film": 0.04, "ceramic": 1.48}, "contact_angle_degrees": 119, "metal_surface_energy_J_per_m2": 2.02, "ceramic_surface_energy_mean_of_both_faces_J_per_m2": 1.46, "first_layer_above_highest_ceramic_atom_angstrom": 1.76, "first_layer_to_nearest_ceramic_atom": {"Cu–O": {"least_angstrom": 1.97, "mean_angstrom": 2.36, "film_atoms": 14, "film_atoms_near_the_least": 8, "near_means_within_angstrom": 0.35}, "Cu–Ge": {"least_angstrom": 2.42, "mean_angstrom": 3.1, "film_atoms": 14, "film_atoms_near_the_least": 3, "near_means_within_angstrom": 0.35}}, "in_the_top_angstrom_of_a_cell_of_the_bare_face": "1 O and 1 Ge", "area_angstrom2": 88.3, "film_principal_strains": [0.0195, -0.0241], "angle_as_laid_between_film_shortest_in_plane_bond_and_face_shortest_repeat_degrees": 7.3, "k_mesh": [4, 2, 1], "electron_barrier_with_HSE06_edges_eV": 0.55, "ceramic_HSE06_gap_on_its_mesh_eV": 3.82, "barrier_range_over_the_middle_atoms_eV": 1.92, "barrier_definition": "The bulk's HSE06 conduction edge, lined up on the electrostatic potential at the slab's middle atoms, less the slab's r²SCAN+rVV10 Fermi level. The range is the span of those atoms' line-ups. That span is between single sites of a thin, relaxed slab, and isn't the mean's error. In 173 test designs the innermost atoms alone moved the mean by at most about 0.25 eV.", "bulk_HSE06_and_r2SCAN_edges_seconds_on_16_CPUs": 10, "structure_relaxed_by_PET_MAD": {"cell_angstrom": [[-4.398, -5.737, 0.0], [8.795, -8.606, 0.0], [0.0, 0.0, 27.049]], "elements": ["O", "O", "O", "O", "O", "O", "O", "Ge", "Ge", "Ge", "Ge", "Ge", "Ge", "Ge", "O", "O", "O", "O", "O", "O", "O", "O", "O", "O", "O", "O", "O", "O", "Ge", "Ge", "Ge", "Ge", "Ge", "Ge", "Ge", "O", "O", "O", "O", "O", "O", "O", "O", "O", "O", "O", "O", "O", "O", "Ge", "Ge", "Ge", "Ge", "Ge", "Ge", "Ge", "O", "O", "O", "O", "O", "O", "O", "O", "O", "O", "O", "O", "O", "O", "Ge", "Ge", "Ge", "Ge", "Ge", "Ge", "Ge", "O", "O", "O", "O", "O", "O", "O", "Cu", "Cu", "Cu", "Cu", "Cu", "Cu", "Cu", "Cu", "Cu", "Cu", "Cu", "Cu", "Cu", "Cu", "Cu", "Cu", "Cu", "Cu", "Cu", "Cu", "Cu", "Cu", "Cu", "Cu", "Cu", "Cu", "Cu", "Cu", "Cu", "Cu", "Cu", "Cu", "Cu", "Cu", "Cu", "Cu", "Cu", "Cu", "Cu", "Cu", "Cu", "Cu", "Cu", "Cu", "Cu", "Cu", "Cu", "Cu", "Cu", "Cu", "Cu", "Cu", "Cu", "Cu", "Cu", "Cu"], "positions_angstrom": [[1.59, -11.484, 5.5], [1.59, -8.616, 5.5], [1.59, -2.878, 5.5], [1.59, -5.747, 5.5], [-2.808, -5.747, 5.5], [5.988, -11.484, 5.5], [5.988, -8.616, 5.5], [2.109, -10.049, 6.474], [2.109, -7.181, 6.474], [-2.289, -7.181, 6.474], [2.109, -4.312, 6.474], [-2.289, -4.312, 6.474], [6.506, -10.049, 6.474], [6.506, -7.181, 6.474], [3.184, -11.475, 7.255], [3.184, -8.606, 7.255], [-1.214, -8.606, 7.255], [3.184, -5.738, 7.255], [-1.214, -5.738, 7.255], [-1.214, -2.869, 7.255], [7.581, -8.606, 7.255], [0.908, -10.042, 7.864], [0.908, -7.173, 7.864], [0.908, -1.436, 7.864], [0.908, -4.304, 7.864], [5.305, -12.91, 7.864], [5.305, -10.042, 7.864], [5.305, -7.173, 7.864], [4.385, -11.476, 8.679], [4.385, -8.607, 8.679], [-0.013, -8.607, 8.679], [4.385, -5.738, 8.679], [-0.013, -5.738, 8.679], [-0.013, -2.87, 8.679], [8.782, -8.607, 8.679], [3.543, -10.04, 9.542], [3.543, -7.172, 9.542], [-0.854, -7.172, 9.542], [3.543, -4.303, 9.542], [-0.854, -4.303, 9.542], [-0.854, -1.434, 9.542], [3.543, -12.909, 9.542], [5.726, -5.737, 10.094], [1.324, -8.604, 10.102], [1.323, -2.87, 10.109], [1.322, -5.735, 10.11], [-3.076, -5.741, 10.099], [5.722, -11.476, 10.092], [5.726, -8.607, 10.092], [2.21, -10.041, 10.878], [2.212, -7.172, 10.886], [-2.178, -7.172, 10.88], [2.22, -4.303, 10.889], [-2.182, -4.303, 10.866], [6.617, -10.04, 10.864], [6.615, -7.172, 10.868], [3.131, -11.478, 11.744], [3.128, -8.613, 11.746], [-1.271, -8.605, 11.755], [3.127, -5.744, 11.755], [-1.272, -5.729, 11.732], [-1.268, -2.86, 11.728], [7.53, -8.6, 11.74], [1.023, -10.045, 12.37], [1.016, -7.168, 12.392], [1.014, -1.425, 12.383], [1.015, -4.294, 12.396], [5.419, -12.906, 12.364], [5.43, -10.045, 12.352], [5.428, -7.178, 12.353], [4.372, -11.488, 13.065], [4.381, -8.626, 13.057], [-0.042, -8.6, 13.112], [4.372, -5.748, 13.083], [-0.056, -5.718, 13.086], [-0.054, -2.852, 13.078], [8.755, -8.603, 13.079], [3.843, -10.074, 14.119], [3.84, -7.221, 14.118], [-0.675, -7.127, 14.096], [3.794, -4.324, 14.121], [-0.683, -4.256, 14.084], [-0.628, -1.412, 14.121], [3.839, -12.915, 14.149], [5.302, -15.329, 16.201], [5.612, -17.778, 16.271], [2.435, -13.224, 16.138], [2.78, -15.728, 16.048], [3.09, -18.253, 16.069], [7.803, -14.98, 16.134], [-0.694, -8.767, 16.258], [-0.38, -11.143, 16.221], [-0.079, -13.563, 16.128], [0.243, -16.055, 16.095], [4.961, -12.844, 16.101], [-2.883, -11.61, 16.271], [-2.602, -14.056, 16.266], [2.114, -10.763, 16.244], [6.366, -13.85, 17.896], [6.678, -16.309, 17.972], [3.582, -11.811, 17.929], [3.852, -14.272, 17.921], [4.129, -16.735, 17.93], [4.441, -19.197, 17.95], [0.391, -7.3, 17.98], [0.735, -9.766, 17.992], [1.056, -12.236, 17.942], [1.369, -14.69, 17.872], [1.668, -17.139, 17.851], [-1.794, -10.178, 17.999], [-1.45, -12.631, 17.973], [-1.115, -15.081, 17.947], [5.278, -15.294, 19.769], [5.592, -17.753, 19.769], [2.451, -13.245, 19.769], [2.765, -15.704, 19.769], [3.08, -18.162, 19.769], [7.791, -14.884, 19.769], [-0.69, -8.737, 19.769], [-0.376, -11.196, 19.769], [-0.062, -13.655, 19.769], [0.252, -16.113, 19.769], [4.964, -12.835, 19.769], [-2.889, -11.606, 19.769], [-2.575, -14.064, 19.769], [2.137, -10.786, 19.769], [6.378, -13.86, 21.549], [6.692, -16.318, 21.549], [3.551, -11.81, 21.549], [3.865, -14.269, 21.549], [4.179, -16.728, 21.549], [4.493, -19.187, 21.549], [0.41, -7.303, 21.549], [0.724, -9.762, 21.549], [1.038, -12.22, 21.549], [1.352, -14.679, 21.549], [1.666, -17.138, 21.549], [-1.789, -10.171, 21.549], [-1.475, -12.63, 21.549], [-1.161, -15.089, 21.549]]}, "structure_relaxed_by_DFT": {"cell_angstrom": [[-4.398, -5.737, 0.0], [8.795, -8.606, 0.0], [0.0, 0.0, 27.049]], "elements": ["O", "O", "O", "O", "O", "O", "O", "Ge", "Ge", "Ge", "Ge", "Ge", "Ge", "Ge", "O", "O", "O", "O", "O", "O", "O", "O", "O", "O", "O", "O", "O", "O", "Ge", "Ge", "Ge", "Ge", "Ge", "Ge", "Ge", "O", "O", "O", "O", "O", "O", "O", "O", "O", "O", "O", "O", "O", "O", "Ge", "Ge", "Ge", "Ge", "Ge", "Ge", "Ge", "O", "O", "O", "O", "O", "O", "O", "O", "O", "O", "O", "O", "O", "O", "Ge", "Ge", "Ge", "Ge", "Ge", "Ge", "Ge", "O", "O", "O", "O", "O", "O", "O", "Cu", "Cu", "Cu", "Cu", "Cu", "Cu", "Cu", "Cu", "Cu", "Cu", "Cu", "Cu", "Cu", "Cu", "Cu", "Cu", "Cu", "Cu", "Cu", "Cu", "Cu", "Cu", "Cu", "Cu", "Cu", "Cu", "Cu", "Cu", "Cu", "Cu", "Cu", "Cu", "Cu", "Cu", "Cu", "Cu", "Cu", "Cu", "Cu", "Cu", "Cu", "Cu", "Cu", "Cu", "Cu", "Cu", "Cu", "Cu", "Cu", "Cu", "Cu", "Cu", "Cu", "Cu", "Cu", "Cu"], "positions_angstrom": [[1.59, -11.484, 5.5], [1.59, -8.616, 5.5], [1.59, -2.878, 5.5], [1.59, -5.747, 5.5], [-2.808, -5.747, 5.5], [5.988, -11.484, 5.5], [5.988, -8.616, 5.5], [2.109, -10.049, 6.474], [2.109, -7.181, 6.474], [-2.289, -7.181, 6.474], [2.109, -4.312, 6.474], [-2.289, -4.312, 6.474], [6.506, -10.049, 6.474], [6.506, -7.181, 6.474], [3.184, -11.475, 7.255], [3.184, -8.606, 7.255], [-1.214, -8.606, 7.255], [3.184, -5.738, 7.255], [-1.214, -5.738, 7.255], [-1.214, -2.869, 7.255], [7.581, -8.606, 7.255], [0.908, -10.042, 7.864], [0.908, -7.173, 7.864], [0.908, -1.436, 7.864], [0.908, -4.304, 7.864], [5.305, -12.91, 7.864], [5.305, -10.042, 7.864], [5.305, -7.173, 7.864], [4.385, -11.476, 8.679], [4.385, -8.607, 8.679], [-0.013, -8.607, 8.679], [4.385, -5.738, 8.679], [-0.013, -5.738, 8.679], [-0.013, -2.87, 8.679], [8.782, -8.607, 8.679], [3.543, -10.04, 9.542], [3.543, -7.172, 9.542], [-0.854, -7.172, 9.542], [3.543, -4.303, 9.542], [-0.854, -4.303, 9.542], [-0.854, -1.434, 9.542], [3.543, -12.909, 9.542], [5.731, -5.765, 10.064], [1.335, -8.608, 10.053], [1.29, -2.866, 10.045], [1.337, -5.708, 10.068], [-3.073, -5.76, 10.081], [5.713, -11.458, 10.065], [5.684, -8.609, 10.032], [2.172, -10.06, 10.872], [2.167, -7.152, 10.874], [-2.18, -7.229, 10.944], [2.234, -4.241, 10.924], [-2.249, -4.304, 10.876], [6.635, -9.989, 10.897], [6.637, -7.234, 10.9], [3.11, -11.493, 11.707], [3.077, -8.614, 11.73], [-1.298, -8.611, 11.718], [3.114, -5.736, 11.715], [-1.332, -5.725, 11.734], [-1.305, -2.865, 11.673], [7.469, -8.606, 11.715], [1.046, -10.09, 12.366], [1.016, -7.118, 12.35], [0.996, -1.473, 12.409], [0.96, -4.294, 12.342], [5.413, -12.87, 12.409], [5.352, -10.054, 12.324], [5.371, -7.181, 12.323], [4.325, -11.521, 13.023], [4.361, -8.638, 12.999], [0.693, -8.581, 13.692], [4.36, -5.742, 13.0], [-0.054, -5.704, 13.0], [-0.112, -2.808, 13.006], [9.331, -8.653, 13.727], [3.8, -10.068, 14.1], [3.8, -7.265, 14.067], [-0.547, -6.942, 14.193], [3.884, -4.506, 14.202], [-0.675, -4.212, 14.034], [-0.784, -1.467, 14.056], [3.773, -12.785, 14.218], [5.532, -15.081, 15.972], [5.736, -17.558, 16.11], [2.566, -13.017, 15.869], [2.9, -15.56, 15.874], [3.226, -18.038, 15.918], [8.002, -14.741, 15.986], [-0.606, -8.548, 16.124], [-0.212, -10.955, 16.021], [0.074, -13.404, 15.957], [0.417, -15.879, 15.943], [5.121, -12.636, 15.955], [-2.716, -11.38, 16.097], [-2.506, -13.854, 15.89], [2.301, -10.539, 15.955], [6.527, -13.639, 17.745], [6.818, -16.092, 17.798], [3.703, -11.603, 17.736], [3.998, -14.072, 17.723], [4.293, -16.512, 17.745], [4.603, -18.995, 17.778], [0.584, -7.113, 17.788], [0.915, -9.568, 17.774], [1.218, -12.024, 17.716], [1.526, -14.474, 17.675], [1.815, -16.937, 17.69], [-1.636, -9.978, 17.815], [-1.312, -12.444, 17.759], [-1.009, -14.868, 17.731], [5.429, -15.092, 19.56], [5.743, -17.551, 19.56], [2.602, -13.043, 19.56], [2.916, -15.502, 19.56], [3.23, -17.961, 19.56], [7.942, -14.682, 19.56], [-0.539, -8.535, 19.56], [-0.225, -10.994, 19.56], [0.089, -13.453, 19.56], [0.403, -15.912, 19.56], [5.115, -12.633, 19.56], [-2.738, -11.404, 19.56], [-2.424, -13.863, 19.56], [2.288, -10.584, 19.56], [6.528, -13.658, 21.341], [6.843, -16.117, 21.341], [3.702, -11.609, 21.341], [4.016, -14.068, 21.341], [4.33, -16.526, 21.341], [4.644, -18.985, 21.341], [0.56, -7.101, 21.341], [0.874, -9.56, 21.341], [1.188, -12.019, 21.341], [1.503, -14.478, 21.341], [1.817, -16.936, 21.341], [-1.638, -9.97, 21.341], [-1.324, -12.428, 21.341], [-1.01, -14.887, 21.341]]}, "run_times": ["search of a film's placings with PET-MAD (140 atoms): 89 s on 16 vCPUs (AMD EPYC).", "r²SCAN+rVV10 relaxation of a slab, 5 runs (56 to 140 atoms): 42 to 3,722 s each on 16 vCPUs (AMD EPYC, Intel Xeon).", "r²SCAN+rVV10 levels of a slab (140 atoms): 111 s on 16 vCPUs (AMD EPYC)."]}